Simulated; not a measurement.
{"formula": "Pt3Cu8", "space_group": "C2/m", "property": "optical response and colour of a metal", "method": {"name": "r²SCAN", "program": "dft", "known_error": "In our tests on 21 metals, its reflectance near 633 nm missed the measured one by 4 percentage points in the median, but by 19 to 28 in copper, TiN and AuAl₂, and in an earlier test by 38 in VN."}, "notes": ["The spectrum is that of independent particles, without local fields or spin–orbit coupling. The free electrons' damping isn't calculated, but taken as 0.1 eV. The transitions between bands are smeared by 0.1 eV, and their lifetimes, which would smooth peaks and dips, are left out.", "A reflectance is a flat surface's at normal incidence, and the colour is that of its mirror reflection in daylight. They and ε are means over polarisations. The film is free-standing and has that mean ε, and the sunlight is AM1.5G. The sphere is far smaller than the wavelength, and a value for a range is a mean over photon energy.", "r²SCAN puts the filled d bands of Cu too high, so any transitions from them begin too low, in a true metal by some tenths of an eV.", "The lowest plasmon is taken as the first energy at which ε₁ rises through zero with an ε₂ under 2, or under 5 if that zero is sharp."], "structure": {"cell": {"a": 8.207, "b": 3.705, "c": 9.48, "beta": 105.57}, "sites": [["Pt", "2a", 0, 0, 0], ["Pt", "4i", 0.0931, 0, 0.641], ["Cu", "4i", 0.1813, 0, 0.2712], ["Cu", "4i", 0.2735, 0, 0.91], ["Cu", "4i", 0.3618, 0, 0.545], ["Cu", "4i", 0.4541, 0, 0.1808]], "relaxed_in": "r²SCAN", "starting_structure": "a calculated one from the Alexandria database"}, "values": {"unscreened_plasma_energy_of_free_electrons_eV": 5.51, "least_unscreened_plasma_energy_over_polarisations_eV": 5.0, "polarisation_of_plasmon_and_onset": "in the direction in which the crystal conducts best", "lowest_plasmon_eV": null, "interband_onset_eV": null, "reflectance_percent": {"450 nm": 56, "550 nm": 61, "633 nm": 64, "650 nm": 65}, "permittivity_at_633_nm": {"ε1": -9.6, "ε2": 18}, "interband_ε2": {"0.5 eV": 67, "0.75 eV": 49, "1 eV": 38, "1.25 eV": 30, "1.5 eV": 24, "2 eV": 17, "3 eV": 11, "5 eV": 4.8}, "plasmonic_quality_−ε1/ε2_at_633_nm": 0.53, "colour_CIELAB": {"L*": 83, "a*": 1, "b*": 5, "C*": 5}, "sunlight_absorbed_by_an_opaque_piece_percent": 32, "daylight_through_a_10_nm_film_percent": 26, "width_of_hyperbolic_range_eV": 0.0, "absorption_of_a_small_sphere_in_water_um2_per_um3": {"400 to 700 nm": 19, "700 to 1350 nm": 4.3}, "mean_interband_ε2_from_800_to_2500_nm": 40}, "ground_state": {"method": "r²SCAN", "program": "dft", "energy_above_hull_meV_per_atom": 16, "magnetic_order": "none"}, "notes_on_the_results": {"notes": ["The free electrons' plasma energy is 5.51 eV (6.1 along a, 5.4 along b and 5.0 perpendicular to the ab plane). The plasmon is given for light polarised in the direction in which the crystal conducts best. That polarisation's ε₁ first rises through zero at 5.29 eV, but with an ε₂ of 4.8 that is too damped to count as a plasmon. With such a loss a zero counts only if its width is under a fifth of its energy, and this one's width is 2.78 eV. That polarisation has no plasmon up to 24 eV.", "Up to 8 eV, the mean ε₂ of the transitions between bands has a local peak of 6.3 at 5.8 eV. For light polarised in the direction in which the crystal conducts best, the ε₂ of the transitions between bands is already over 1 at 0.3 eV, the lowest energy that is looked at, so no onset is given.", "At 633 nm, depending on the polarisation, the reflectance runs from 63 to 66%, a contrast of 4 points by the unrounded values.", "Between 0.5 and 5 eV, a small sphere of it in water absorbs with its most prominent peak at 4.88 eV, where its cross-section for each volume is 84 μm² per μm³ and ε is −1.1 + 4.8i. The sphere's plasmon needs ε₁ near −3.5 and a small ε₂.", "From 7.44 eV to 7.56 eV, ε₁ is negative for one polarisation and positive for another, and that is the widest of several such stretches. But to count as hyperbolic it has to be larger in size than ε₂ in both, and no such range is 0.05 eV wide. Within that stretch it comes nearest at 7.48 eV, where ε is −0.06 + 3.4i at 12° from c and 0.06 + 3.4i at 28° from a."]}, "run_times": {"this_property": ["r²SCAN single point with independent-particle optics (11 atoms, 432 k-points, 165 bands, k·p interpolation between the k-points): 91 s on 16 vCPUs (AMD EPYC)."]}}